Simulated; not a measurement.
{"formula": "InTe", "space_group": "R3m", "property": "infrared spectrum", "method": {"name": "r²SCAN+rVV10, from the harmonic vibrations at Γ and the Born charges, with the response to a field in r²SCAN", "program": "dft", "known_error": "In our tests of r²SCAN on 200 measured infrared and Raman lines of 41 crystals, half of the frequencies were within 1.6% and nine in ten within 7%, soft ones worst, but no intensity was compared with a measurement."}, "notes": ["By symmetry, the optical modes are 3A1 + 3E, seen in both Raman and infrared spectra.", "Only a few kinds of bond are examined in naming a mode's motion, so it may also stretch others.", "The lines are at their harmonic, transverse frequencies. Stability away from Γ wasn't calculated. Intensities are areas, averaged over directions and for a mole of the formula as it's written. A relative one has the largest as 100. Brackets give the direction of the field that is absorbed. Only the main shares of the kinetic energy are given.", "The values leave out spin–orbit coupling.", "The remaining notes are on the crystal's structure and ground state.", "Without spin–orbit coupling, a narrow gap in r²SCAN+rVV10 of a compound of Sb, Te, Hg or Tl can be too wide as well as too narrow."], "structure": {"cell": {"a": 4.312, "c": 26.659}, "sites": [["In", "3a", 0, 0, 0], ["In", "3a", 0, 0, 0.1042], ["Te", "3a", 0, 0, 0.2816], ["Te", "3a", 0, 0, 0.4894]], "relaxed_in": "r²SCAN+rVV10", "starting_structure": "a calculated one from the Open Quantum Materials Database"}, "values": {"infrared_active_lines": 6, "strongest_line_cm-1": 144, "its_intensity_km_per_mol": 166, "total_intensity_km_per_mol": 192, "highest_polar_longitudinal_frequency_cm-1": 206, "lines": [{"frequency_cm-1": 34, "symmetry": "E (⊥ c)", "relative_intensity": 0, "raman_active": true, "kinetic_energy": "In 51%, Te 49%"}, {"frequency_cm-1": 91, "symmetry": "A1 (∥ c)", "relative_intensity": 0, "raman_active": true, "kinetic_energy": "Te 86%"}, {"frequency_cm-1": 141, "symmetry": "E (⊥ c)", "relative_intensity": 5, "raman_active": true, "kinetic_energy": "Te 50%, In 50%", "motion": "stretches In–Te"}, {"frequency_cm-1": 144, "symmetry": "E (⊥ c)", "relative_intensity": 100, "raman_active": true, "kinetic_energy": "In 52%, Te 48%", "motion": "stretches In–Te"}, {"frequency_cm-1": 156, "symmetry": "A1 (∥ c)", "relative_intensity": 11, "raman_active": true, "kinetic_energy": "In 53%, Te 47%"}, {"frequency_cm-1": 206, "symmetry": "A1 (∥ c)", "relative_intensity": 0, "raman_active": true, "kinetic_energy": "In 86%"}]}, "ground_state": {"method": "r²SCAN+rVV10", "program": "dft", "energy_above_hull_meV_per_atom": 0, "magnetic_order": "none"}, "notes_on_the_results": {"notes": ["The Born charges, as means over directions and each element's atoms, are 1.91 for In and −1.91 for Te. A line's dipole needn't follow from the mean Born charges, since their principal values run from 1.07 to 2.34 for In and from −2.34 to −1.03 for Te."]}, "run_times": {"this_property": ["r²SCAN+rVV10 finite-difference Γ-point phonons with their ground state (4 atoms, 338 k-points): 25 s on 16 vCPUs (AMD EPYC).", "r²SCAN DFPT permittivity and Born charges with their ground state (4 atoms, 338 k-points, further k-points of its own for the field's response): 33 s on 16 vCPUs (AMD EPYC).", "Together these used 15 vCPU-minutes."]}}